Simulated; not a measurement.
{"series": "Capture at the levels of B_Ga–v_Ga in zinc-blende GaAs", "what_changes": "the charge", "about": "These values are gathered from the members' own records, and the series may have further members that aren't given here. A pair of members is compared in the methods that have both. The methods disagree on it if two put it in opposite orders, each by more than any stated margin, and it's otherwise too close to tell if one is within that margin. Signs are counted likewise. A percentage is null where the mean size is within the margin. Agreement between methods doesn't show that they're right.", "quantities": [{"quantity": "the level above the valence band, in eV", "methods_and_checks": ["DFT, in supercells of 120 to 224 sites, with the screened hybrid HSE06, r²SCAN with 1/ε∞ of exact exchange (DD-r²SCAN), the middle-range hybrid HISS and plain r²SCAN. Each has its own band edges and its own curves, along the line between the two charges' minima. A small v is a vacancy. HSE06's levels passed their lab check, missing 55 measured ones, mostly in Si, Ge and GaN, by 0.13 eV on average (10% of the gap), while HISS's and r²SCAN's failed it. HSE06's differences within a host missed by 0.14 eV, nearly their own mean size, its only three in oxides were about 0.4 eV too shallow, and no gate oxide or silicon nitride was checked."], "members": [{"member": "(0/-1)", "note": "Its own record has further notes. It's outside the gap in r²SCAN.", "HSE06": 0.18, "r²SCAN": 0.0}, {"member": "(-1/-2)", "HSE06": 0.5}, {"member": "(-2/-3)", "note": "Its own record has further notes.", "HSE06": 0.75, "DD-r²SCAN": 0.78, "HISS": 0.96, "r²SCAN": 0.6}]}, {"quantity": "the mean of the two charges' relaxation energies, in eV", "methods_and_checks": ["DFT, in supercells of 120 to 224 sites, with the screened hybrid HSE06, r²SCAN with 1/ε∞ of exact exchange (DD-r²SCAN), the middle-range hybrid HISS and plain r²SCAN. Each has its own band edges and its own curves, along the line between the two charges' minima. A small v is a vacancy. These missed their lab check: 20 in HSE06, mostly in GaN, were too large by 0.17 eV on average (53% of their mean), as an offset and not a factor, though changes within a host were good to 28%."], "members": [{"member": "(0/-1)", "note": "Its own record has further notes. r²SCAN's rests on an extended curve."}, {"member": "(-1/-2)"}, {"member": "(-2/-3)", "note": "Its own record has further notes."}]}, {"quantity": "the classical barrier to capturing an electron, in eV, where the level is in the gap and the curves give one under 2.5", "methods_and_checks": ["DFT, in supercells of 120 to 224 sites, with the screened hybrid HSE06, r²SCAN with 1/ε∞ of exact exchange (DD-r²SCAN), the middle-range hybrid HISS and plain r²SCAN. Each has its own band edges and its own curves, along the line between the two charges' minima. A small v is a vacancy. These missed their lab check: half of 16 in HSE06 were 0.12 to 2.3 eV where the measured activation energy is under 0.09, so a high one doesn't show that the real capture is slow."], "members": [{"member": "(0/-1)", "note": "Its own record has further notes. HSE06's and DD-r²SCAN's rest on an extended curve."}, {"member": "(-1/-2)", "note": "HSE06's, DD-r²SCAN's and r²SCAN's rest on an extended curve."}, {"member": "(-2/-3)", "note": "Its own record has further notes.", "r²SCAN": 0.08}]}, {"quantity": "the classical barrier to capturing a hole, in eV, where the level is in the gap and the curves give one under 2.5", "methods_and_checks": ["DFT, in supercells of 120 to 224 sites, with the screened hybrid HSE06, r²SCAN with 1/ε∞ of exact exchange (DD-r²SCAN), the middle-range hybrid HISS and plain r²SCAN. Each has its own band edges and its own curves, along the line between the two charges' minima. A small v is a vacancy. These missed their lab check: half of 16 in HSE06 were 0.12 to 2.3 eV where the measured activation energy is under 0.09, so a high one doesn't show that the real capture is slow."], "members": [{"member": "(0/-1)", "note": "Its own record has further notes. DD-r²SCAN's rests on an extended curve.", "HSE06": 0.0, "DD-r²SCAN": 0.0}, {"member": "(-1/-2)", "note": "HSE06's, DD-r²SCAN's and r²SCAN's rest on an extended curve."}, {"member": "(-2/-3)", "note": "Its own record has further notes. HSE06's and r²SCAN's rest on an extended curve."}]}]}